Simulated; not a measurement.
{"material": "amorphous Ge₃₅Sb₃₂S₃₃", "nominal_atomic_percent": {"Ge": 35.0, "S": 33.0, "Sb": 32.0}, "how_its_cells_were_made": "A learned potential (a NEP) cooled 6 melts of about 100 atoms (starting temperature 1200 K) at 0.7 K/ps, under 0.3 GPa, and another, PET-MAD, annealed them. VASP, in r²SCAN+rVV10 without spin, then relaxed each glass's atoms and volume at 0 K. The melts were cooled under a load, which was chosen to bring six trial glasses near their measured densities. So fast a quench leaves more disorder than a real glass has, and the composition may really crystallise or unmix.", "cell": "Number 3 of 6. One cell's values scatter about the glass's.", "atoms_in_the_cell": {"Ge": 35, "S": 33, "Sb": 32}, "structure": {"method": "A learned potential's quench, last relaxed in r²SCAN+rVV10 by our DFT code.", "cubic_cell_side_angstrom": 13.878, "positions_angstrom": {"Ge": [[11.91, 3.3, 4.79], [5.47, 2.51, 7.15], [9.61, 1.62, 12.12], [8.66, 11.49, 4.01], [0.48, 5.49, 4.84], [9.82, 10.8, 10.22], [10.4, 12.57, 0.36], [4.44, 5.66, 4.27], [4.44, 2.83, 1.31], [2.56, 4.15, 4.81], [6.76, 4.61, 3.97], [10.2, 9.95, 5.22], [3.19, 13.74, 6.73], [6.77, 3.51, 9.22], [4.86, 0.55, 0.37], [12.27, 9.68, 13.53], [6.48, 3.33, 11.79], [12.9, 4.39, 0.95], [3.88, 10.33, 5.36], [9.72, 8.61, 2.09], [4.72, 4.4, 13.28], [12.95, 9.99, 11.17], [12.4, 13.75, 9.13], [1.42, 8.57, 8.9], [4.49, 11.16, 9.61], [10.79, 12.6, 7.46], [0.14, 1.82, 5.29], [2.11, 10.94, 8.92], [11.04, 0.17, 4.18], [1.07, 4.32, 12.21], [8.96, 5.81, 3.87], [7.37, 8.2, 10.18], [5.98, 12.32, 1.32], [8.26, 5.36, 8.33], [11.78, 1.67, 10.86]], "S": [[1.2, 4.85, 0.52], [7.91, 9.76, 2.67], [8.13, 9.96, 11.4], [8.52, 3.49, 12.76], [10.53, 1.24, 0.37], [12.63, 5.01, 3.28], [8.93, 11.73, 8.41], [9.11, 6.91, 9.78], [7.19, 3.29, 5.74], [11.5, 3.72, 10.0], [9.36, 8.5, 6.69], [13.16, 11.57, 0.51], [6.59, 6.37, 7.14], [11.88, 11.03, 6.28], [0.64, 8.23, 11.08], [6.32, 6.85, 11.62], [8.01, 13.1, 0.3], [13.05, 7.75, 0.47], [5.68, 1.05, 12.03], [10.75, 12.36, 11.43], [3.63, 6.44, 2.32], [11.39, 9.29, 9.72], [10.49, 2.17, 3.42], [13.21, 13.75, 4.46], [10.08, 9.7, 0.12], [11.3, 8.67, 3.66], [9.7, 0.08, 6.01], [6.49, 3.22, 2.17], [8.4, 1.84, 9.15], [10.6, 12.29, 2.84], [9.07, 6.57, 1.61], [13.59, 1.51, 7.72], [3.22, 4.48, 11.52]], "Sb": [[13.23, 8.08, 7.24], [2.06, 1.4, 8.6], [7.84, 13.51, 11.74], [13.21, 5.91, 10.78], [0.92, 8.11, 4.83], [13.28, 5.22, 7.34], [0.26, 10.68, 2.65], [5.02, 10.88, 12.27], [11.49, 6.17, 13.2], [2.27, 13.66, 0.34], [1.69, 11.6, 6.35], [6.24, 11.51, 5.86], [3.53, 7.71, 5.9], [0.45, 12.24, 10.62], [6.55, 13.54, 3.81], [12.93, 1.67, 0.86], [5.68, 9.13, 8.34], [10.5, 2.45, 8.03], [0.28, 1.68, 12.12], [5.46, 13.22, 8.1], [2.33, 2.3, 2.93], [10.4, 4.96, 6.54], [4.32, 1.25, 4.76], [2.26, 11.12, 12.94], [7.47, 7.76, 5.25], [5.48, 6.73, 0.68], [4.25, 10.25, 2.64], [3.04, 3.89, 7.43], [4.22, 8.02, 12.27], [3.66, 7.09, 8.75], [2.52, 12.53, 2.98], [2.1, 9.07, 1.14]]}}, "density": {"method": "The volume that VASP's r²SCAN+rVV10 gave after the learned potential's quench.", "known_error": "It was about 4% under the measured density in 32 chalcogenide glasses and films.", "g_per_cm3": 4.66}, "thermal_conductivity": {"method": "Calculated by the harmonic theory of Allen and Feldman, in r²SCAN+rVV10 without spin, by our plane-wave PAW DFT code. That relaxed the cell's atoms again at its volume, to 0.003 eV/Å, and found its force constants by perturbation theory, at 300 eV and Γ. They were interpolated to 4×4×4 wavevectors. The long-ranged forces of the Born charges are left out in this cell, where the filled and empty levels at that k-point, which may be a defect's, lie within 0.5 eV, and the levels there are smeared by 0.05 eV. A mode's diffusivity sums its couplings to the others by the heat flux, and we gave that sum's delta function a Gaussian's standard deviation of 0.48 meV, which is four spacings of the lower half of the modes. The modes have Bose–Einstein statistics, and the structure is frozen at every temperature. Anharmonicity, the long free paths of sound waves, any electrons' heat and a film's interfaces are left out.", "known_error": "It usually reads low, and it failed its check on changes. For about 35 chalcogenide glasses and films at room temperature, it gave a median of about 0.75 of the measured value, and 0.6 to 1.15 for eight in ten. Most bulk selenides read about 0.7, as did Ge₂Sb₂Te₅, the best-measured film, while one laboratory's films and two Te-rich glasses mostly read high. It followed the changes among bulk Ge–Ga–Se glasses, but among like tellurides it did worse than assuming none. Other temperatures are unchecked, and many such glasses soften or crystallise below 600 K.", "at_300_k_w_per_m_k": 0.183, "along_x_y_and_z_at_300_k_w_per_m_k": [0.16, 0.191, 0.2], "by_temperature_w_per_m_k": {"100 K": 0.162, "150 K": 0.174, "200 K": 0.179, "250 K": 0.182, "300 K": 0.183, "400 K": 0.185, "500 K": 0.186, "600 K": 0.186}}, "run_times": ["r²SCAN+rVV10 relaxation, perturbation theory and Allen–Feldman sums in our DFT code (100 atoms): 646 s on 16 vCPUs (AMD EPYC)."]}